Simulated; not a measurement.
{"molecule": "AuCl(NH3)", "what": "The cross section and rate for the ionisation of amminechlorogold by electrons, with its polarisability, in the gas", "formula": "H3AuClN", "ligands": {"NH3": "ammine"}, "about": "Each species is calculated as one molecule in vacuum, in its lowest form found. Molecules are chosen to fill series, and some have never been made.", "series": ["The ions of MCl(NH3), in the gas", "The ions of AuClL (L neutral), in the gas"], "method": {"structure": "The lowest form found of the neutral, a singlet, from starts that the learned potential OrbMol-v2 proposed. It was relaxed in ωB97X-D3(BJ), in PySCF.", "cross_section": "The binary-encounter-Bethe (BEB) model of Kim and Rudd (Phys. Rev. A 50, 3954), a formula with no fitted constant, on the binding and kinetic energies of Hartree–Fock orbitals from PySCF 2.15.1. Those are in def2-TZVP. The level with the largest share (95%) of the orbital that ωB97X-D3(BJ)'s ion lacks is moved to ωB97M-V's vertical ionisation energy, as is any that lies above that, and the others keep Hartree–Fock's energies, which are often too deep. The rates depend strongly on those levels, so they're rougher than the peak. It's the total over all the ions that a collision gives, but leaves out excitation followed by autoionisation. Orbitals of like energies are listed together. Atoms beyond Ne have that basis uncontracted, and SBKJC core potentials, after Huo and Kim (Chem. Phys. Lett. 319, 576). Ionisation from those cores is left out.", "on_G₀W₀'s_levels": "The same sum, on ωB97X-D3(BJ)'s orbitals in that basis, with their binding energies from PySCF's G₀W₀ (density-fitted, by analytic continuation), and with no level moved. Each estimates a band of the photoelectron spectrum, without spin–orbit coupling, though beyond about 20 eV a real band often breaks up into satellites. Levels that DFT puts deeper than 40 eV only keep DFT's energies, and are marked so. A level's make-up is Löwdin's, in the free atoms' orbitals.", "dipole_and_polarisability": "ωB97M-V without its VV10 term, in PySCF, with all electrons in x2c-TZVPPall and diffuse functions. The polarisability is the electronic part alone, from the dipole in small static fields."}, "checks_against_measurements": ["On 1 measured peak cross section of a transition metal's compound, BEB on Hartree–Fock's levels is off by 0.30 Å² (2.0%), but that is too few to judge. BEB on G₀W₀'s levels is off by 9.7%.", "The rates, and the cross sections away from the peak, aren't checked.", "On 23 measured first photoelectron bands of transition metals' compounds (mostly closed shells), G₀W₀ is off by a mean of 0.25 eV (2.6%) and at most 0.7 eV, which passes the limit of 5% that was set beforehand. Their deeper levels aren't checked.", "On 16 measured polarisabilities (of hydrides, halides, three metallocenes and OsO4), ωB97M-V is off by a mean of 0.31 Å³ (3.6%), which passes the limit of 6% that was set beforehand, as do its trends. It had no case like this one, so this counts as unchecked."], "vertical_ionisation_energy_eV": {"ωB97M-V": 9.15, "PBE0-D3(BJ)": 9.04, "r²SCAN-D4": 8.97, "B2GP-PLYP-D3(BJ)": 9.18, "CCSD(T)": 9.23}, "Hartree–Fock_orbitals_[binding_eV,kinetic_eV,electrons]": [[9.9, 33.1, 4, "moved to the ionisation energy"], [10.0, 38.7, 2], [12.5, 39.4, 2], [12.6, 69.0, 4], [13.4, 59.3, 4], [17.0, 44.0, 2], [20.2, 36.7, 4], [27.0, 15.4, 2], [34.1, 49.7, 2], [75.2, 67.9, 6], [127.9, 52.3, 2], [426.1, 601.9, 2]], "BEB_cross_section_Å²": {"10 eV": 0.273, "12 eV": 1.17, "15 eV": 2.91, "20 eV": 5.63, "30 eV": 9.36, "50 eV": 12.3, "70 eV": 12.9, "100 eV": 12.6, "200 eV": 10.1, "500 eV": 5.99, "1000 eV": 3.65}, "its_peak": {"eV": 72, "Å²": 12.9}, "BEB_rate_coefficient_for_Maxwellian_electrons_m³_per_s": {"kT = 2 eV": {"value": 5.7e-16, "with_the_methods'_highest_and_lowest_ionisation_energies": [5.5e-16, 6.2e-16]}, "kT = 3 eV": {"value": 3.9e-15, "with_the_methods'_highest_and_lowest_ionisation_energies": [3.8e-15, 4.1e-15]}, "kT = 5 eV": {"value": 2.2e-14, "with_the_methods'_highest_and_lowest_ionisation_energies": [2.1e-14, 2.3e-14]}, "kT = 10 eV": {"value": 9.9e-14, "with_the_methods'_highest_and_lowest_ionisation_energies": [9.8e-14, 1e-13]}}, "on_G₀W₀'s_levels": {"G₀W₀_levels_[binding_eV,kinetic_eV,electrons,make-up]": [[9.2, 36.6, 4, "77% Cl 3p, 22% Au 5d"], [9.7, 39.5, 2, "39% Au 5d, 37% Au 6s"], [10.8, 67.9, 4, "100% Au 5d"], [11.7, 38.4, 2, "55% Cl 3p, 20% N 2p"], [11.8, 54.7, 4, "76% Au 5d, 22% Cl 3p"], [15.7, 44.0, 2, "63% N 2p, 22% Au 5d"], [19.2, 37.4, 4, "66% N 2p, 29% H 1s"], [22.9, 15.6, 2, "91% Cl 3s"], [30.4, 50.6, 2, "61% N 2s, 34% H 1s"], [66.9, 68.7, 6, "100% Au 5p", "DFT's"], [115.6, 53.7, 2, "99% Au 5s", "DFT's"], [394.9, 601.4, 2, "100% N 1s", "DFT's"]], "BEB_cross_section_Å²": {"10 eV": 0.263, "12 eV": 1.34, "15 eV": 3.54, "20 eV": 6.6, "30 eV": 10.7, "50 eV": 13.9, "70 eV": 14.4, "100 eV": 14.0, "200 eV": 11.1, "500 eV": 6.58, "1000 eV": 4.0}, "its_peak": {"eV": 72, "Å²": 14.4}, "BEB_rate_coefficient_for_Maxwellian_electrons_m³_per_s": {"kT = 2 eV": 6.5e-16, "kT = 3 eV": 4.6e-15, "kT = 5 eV": 2.5e-14, "kT = 10 eV": 1.1e-13}, "agreement": "Its first level, at 9.24 eV, is 1% below ωB97M-V's vertical ionisation energy without its spin–orbit shift. Its peak is 12% above that on Hartree–Fock's levels, and its rate at kT = 3 eV is 17% above theirs."}, "in_ωB97M-V": {"dipole_moment_D": 8.94, "mean_polarisability_Å³": 8.75}, "atoms_in_ωB97X-D3(BJ)_Å": "Au 0.000 0.000 0.000; Cl -0.844 -0.984 1.827; N 0.789 0.923 -1.710; H 0.169 0.803 -2.505; H 1.691 0.526 -1.953; H 0.915 1.918 -1.559", "run_times": ["ωB97X-D3(BJ) relaxations of a neutral species, with its vibrations, and its single points in four functionals and with spin–orbit coupling, and its ions at that structure, its Hartree–Fock orbitals and its dipole in small fields, in PySCF (6 atoms): 362 s on 4 vCPUs (AMD EPYC).", "ωB97X-D3(BJ) single points of a neutral and its cation, with the neutral's Hartree–Fock orbitals and G0W0 levels, in PySCF (6 atoms): 48 s on 4 vCPUs (Intel Xeon)."]}